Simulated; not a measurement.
{"formula": "BaLaGaO4", "space_group": "P2_1/m", "property": "relaxed structure and formation energy", "method": {"name": "r²SCAN", "program": "dft", "known_error": "On oxides and halides in our tests, it missed measured formation enthalpies by 0.07 eV per atom and volumes by 1% on average. Its competing phases and elements may have used any of our builds. Put on one zero, their energies agreed within 0.13 meV per atom in nine of ten, but about one magnetic run in fifty ended in another state."}, "notes": ["A learned potential took the relaxation's first steps, and DFT finished it. No distortion of lower symmetry was looked for, except any that an order of spins or orbitals brings, so the crystal may be unstable against one.", "The hull is built from a list of measured and predicted phases of these elements, in the same method. Most of those were relaxed by a learned potential and then loosely by DFT, which in a few left the potential's cell as it was.", "A label such as O1 counts that element's sites, in the structure's order.", "The formation energy is relative to bcc Ba, double hcp La, α-Ga and O₂ molecules.", "The gap in r²SCAN is typically 20 to 30% too narrow, by our tests."], "caution": "Some of these results are doubtful; see the notes after them.", "structure": {"cell": {"a": 5.876, "b": 5.872, "c": 7.283, "beta": 108.27}, "sites": [["Ba", "2e", 0.2078, 0.25, 0.4284], ["La", "2e", 0.2924, 0.25, 0.957], ["Ga", "2e", 0.7472, 0.25, 0.8164], ["O", "2e", 0.9427, 0.25, 0.6624], ["O", "2e", 0.9457, 0.25, 0.0698], ["O", "4f", 0.4682, 0.5115, 0.2178]], "relaxed_in": "r²SCAN", "before_relaxation": {"source": "a calculated one from the Alexandria database", "space_group": "P2_1/m", "cell": {"a": 5.94, "b": 5.97, "c": 7.336, "beta": 108}, "sites": [["Ba", "2e", 0.2093, 0.25, 0.4285], ["La", "2e", 0.2947, 0.25, 0.9578], ["Ga", "2e", 0.7521, 0.25, 0.8199], ["O", "2e", 0.948, 0.25, 0.6644], ["O", "2e", 0.9547, 0.25, 0.0715], ["O", "4f", 0.4647, 0.5128, 0.2137]]}}, "values": {"formation_energy_eV_per_atom": -2.895, "energy_above_hull_meV_per_atom": 96, "cohesive_energy_eV_per_atom": 5.78, "band_gap_eV": 4.24, "gap_is_direct": true, "least_direct_gap_eV": 4.24, "density_g_per_cm3": 5.71, "volume_Å3_per_atom": 17.05, "magnetic_order": "none", "dimensions_of_bonding": 3, "is_polar": false, "nearest_neighbours_Å": {"Ga–O": 1.84, "La–O": 2.41, "Ba–O": 2.58}, "neighbours": {"Ba": "8 O at 2.58 to 3.08 Å", "La": "8 O (6 at 2.41 to 2.58 and 2 at 3.23 Å) and 2 Ga at 3.04 and 3.15 Å [1 more O at 3.67 Å]", "Ga": "4 O (1 at 1.84 and 3 at 1.85 Å) [GaO₄ tetrahedron, angles 98 to 117°]", "O1": "1 Ga at 1.84 Å, 1 La at 2.46 Å and 3 Ba (1 at 2.65 and 2 at 3.08 Å)", "O2": "1 Ga at 1.85 Å, 3 La (1 at 2.42 and 2 at 3.23 Å) and 1 Ba at 2.58 Å", "O3": "1 Ga at 1.85 Å, 2 La at 2.41 and 2.58 Å and 2 Ba at 2.92 and 3.02 Å"}, "shortest_distances_of_other_pairs_Å": {"Ba–Ga": 3.49, "Ba–La": 3.62, "La–La": 3.74}, "lowest_mixture_of_other_formulas": [{"formula": "Ba6La2Ga4O15", "space_group": "Cc", "share_of_atoms": 0.551, "formation_energy_eV_per_atom": -2.832, "structure_is_from": "the Materials Project"}, {"formula": "La3GaO6", "space_group": "Cmc2_1", "share_of_atoms": 0.34, "formation_energy_eV_per_atom": -3.342, "structure_is_from": "the Materials Project"}, {"formula": "Ba3Ga4O9", "space_group": "P-1", "share_of_atoms": 0.109, "formation_energy_eV_per_atom": -2.528, "structure_is_from": "the Materials Project"}], "energy_above_that_mixture_meV_per_atom": 77}, "measured": ["Measured on BaLaGaO4 (P212121): volume 15.42 Å³/atom (diffraction)."], "notes_on_the_results": {"notes": ["In a separate calculation of its elastic constants at 0 K, a strain lowered the structure's energy, so it came out mechanically unstable. These values are for it undistorted.", "Through its 8 O, Ba shares faces with 2 La, edges with 4 Ba, 2 La and 3 Ga, and corners with 2 Ba, 4 La and 2 Ga. Through its 8 O, La shares faces with 2 Ba, edges with 2 Ba, 4 La and 4 Ga, and corners with 4 Ba and 2 La. Through its 4 O, Ga shares edges with 3 Ba and 4 La, and corners with 2 Ba.", "The crystal lies 96 meV per atom above another structure of this formula, a measured one (COD 2002565) in space group P2_12_12_1. That structure has a formation energy of −2.992 eV per atom and 15.4 Å³ per atom, and is listed with 28 atoms in its primitive cell. On its own mesh of k-points, that structure's gap is 4.7 eV in r²SCAN.", "No moments survive from a start with parallel spins.", "The band gap is direct, at Γ."]}, "run_times": {"relaxation_and_ground_state": ["The learned potential PET-MAD, first guess at the structure, which DFT may not use (14 atoms): 14 s on 4 vCPUs (AMD EPYC).", "r²SCAN single point, 2 runs (14 atoms): 19 s (40 k-points, spin-polarised) and 20 s (160 k-points) on 4 vCPUs (AMD EPYC).", "r²SCAN relaxation (14 atoms, 40 k-points, 6 steps): 8 s on 16 vCPUs (AMD EPYC).", "r²SCAN single point with band energies (14 atoms, 40 k-points, bands at 113 k-points): 11 s on 16 vCPUs (AMD EPYC).", "r²SCAN single point with band energies (14 atoms, 40 k-points, bands at 22 k-points): 11 s on 4 vCPUs (AMD EPYC).", "Together these used 9.3 vCPU-minutes."]}}